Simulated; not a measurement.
{"formula": "Ni(O2)F", "space_group": "C222_1", "property": "magnetocrystalline anisotropy and orbital moments", "method": {"name": "r²SCAN with spin–orbit coupling, by second variation with a local stand-in for r²SCAN's exchange–correlation kernel in the spins' response", "program": "dft", "known_error": "On 20 ferromagnetic metals in our tests, given their measured structures and orders, it had the measured easy direction for 15 and the anisotropy constant within a factor of two for 10, but another order can reverse its sign."}, "notes": ["The finest k-mesh has 4,096 points, with 56 empty bands and a smearing of 0.1 eV.", "The remaining notes are on the crystal's structure and ground state.", "The crystal's O₂ or O₃ groups have unpaired electrons, which r²SCAN+U spreads into a band. The superoxides of K, Rb and Cs are really insulators (Kováčik et al., 2012, arXiv:1206.1423), and this crystal may well be one too.", "r²SCAN+U can choose the wrong magnetic order, or give one to a crystal that really has none."], "caution": "Some of these results are doubtful; see the notes after them.", "values": {"anisotropy_constant_MJ_per_m3": null}, "structure": {"cell": {"a": 5.266, "b": 6.251, "c": 4.828}, "sites": [["Ni", "4b", 0, 0.1991, 0.25], ["O", "8c", 0.158, 0.3954, 0.9788], ["F", "4a", 0.1514, 0, 0]], "relaxed_in": "r²SCAN+U (U = 2.4 eV on Ni)", "starting_structure": "a calculated one from the Alexandria database"}, "ground_state": {"method": "r²SCAN+U", "program": "dft", "energy_above_hull_meV_per_atom": 190, "magnetic_order": "ferromagnetic"}, "notes_on_the_results": {"notes": ["None of the figures below is given as a value, since it is an oxide or a halide that comes out as a metal, which is often false and then spoils the anisotropy.", "Spin–orbit coupling is added to the collinear state by second variation. In r²SCAN the spin moments within atomic spheres are Ni 1.34, O −0.16, F 0.07 μB. This calculation leaves out the U, so its moments and gap differ from the ground state's. The net spin moment gives μ₀M = 0.29 T.", "The easiest direction comes out as c. Spins along a cost 0.0220 meV per magnetic atom more, and along b, the hardest, 0.0712. The barrier between the first two is K = 0.089 MJ/m³, to within about 0.017 from the k-points and their smearing.", "Orbital moments within atomic spheres, in second variation, with the spins along c and then along a, and positive where parallel to the atom's spin: Ni 0.069 and 0.061 μB.", "The remaining notes are on the crystal's structure and ground state.", "Another structure of this formula, one from Alexandria in space group Pmn2_1, lies 82 meV per atom below the crystal."]}, "run_times": {"this_property": ["r²SCAN single point with force-theorem magnetic anisotropy, 2 runs (8 atoms, 512 k-points, spin-polarised): 50 s and 2.0 min (4,096-point k-mesh for the non-self-consistent bands) on 16 vCPUs (AMD EPYC).", "pymatgen, Ewald sums of magnetic dipoles: 1 s on 4 vCPUs (Intel Xeon).", "Together these used 45 vCPU-minutes."]}}